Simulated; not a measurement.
{"formula": "YScO3", "space_group": "P6_3cm", "property": "large polarons", "method": {"name": "r²SCAN, by Fröhlich's model and Feynman's solution of it, from the band masses, the Born charges and the vibrations at Γ", "program": "dft", "known_error": "In our tests on six simple semiconductors and halides, the electrons' coupling lay within 20% of the value that follows from measurements in five (listed by Devreese, arXiv:cond-mat/0004497) and was half of it in CuCl (whose measured phonon we took from memory), and holes, edges of d or f bands and compounds of Pb, Bi or Po weren't tested."}, "notes": ["Masses are in electron masses, at the polar phonons' energy from each band edge, and α is the Fröhlich coupling. The model leaves out short-range forces, which can trap a carrier whatever its α.", "Here k is in the reciprocal vectors of the cell that is given.", "The remaining notes are on the crystal's structure and ground state.", "The gap in r²SCAN is typically 20 to 30% too narrow, by our tests."], "caution": "The crystal's structure or ground state is in some doubt; see the notes after the results.", "structure": {"cell": {"a": 6.168, "c": 12.178}, "sites": [["Y", "2a", 0, 0, 0], ["Y", "4b", "1/3", "2/3", 0.0382], ["Sc", "6c", 0.3337, 0, 0.2726], ["O", "2a", 0, 0, 0.2979], ["O", "4b", "1/3", "2/3", 0.2532], ["O", "6c", 0.3081, 0, 0.105], ["O", "6c", 0.3588, 0, 0.4392]], "relaxed_in": "r²SCAN", "starting_structure": "a calculated one from the Materials Project"}, "values": {"electron_frohlich_coupling": null, "electron_polaron_binding_meV": null, "electron_polaron_mass_m_e": null, "hole_frohlich_coupling": 3.52, "hole_polaron_binding_meV": 281, "hole_polaron_mass_m_e": null, "mean_longitudinal_polar_phonon_meV": 76}, "ground_state": {"method": "r²SCAN", "program": "dft", "energy_above_hull_meV_per_atom": 24, "magnetic_order": "none"}, "notes_on_the_results": {"notes": ["ε∞ is 3.97 and ε₀ is 15.1, and 1/ε∞ − 1/ε₀, as a mean over directions, is 0.185. The longitudinal polar modes that screen most lie between 52 and 87 meV.", "Electrons, at Γ: by our interpolation, one of their bands is flat, or curves the other way, in some direction, so no mass is given, and the model isn't applied.", "Holes, at Γ: the conductivity mass is 2.6, and α uses ⟨√m⟩² = 2.0. Summed over the polar modes, α is 3.52, and with a mean phonon of 76 meV the length √(ħ/2mω) is 5.0 Å. The polaron is bound by 281 meV, and its mass is 6.6. With the band's anisotropy, the coupling adds to the polaron's mass, to first order, as α = 4.35 would in a round band. By direction and band, the masses run from about 0.58 to 3.1 or more, so one mass stands for them only roughly. So heavy a carrier, with so short a length, may really be a small polaron, which this model doesn't describe. The band is no ellipsoid, and by a rough estimate its warping could change the polaron's mass by over a fifth. So the polaron's mass counts as no value. Another valley at a point near k = (0.25, 0.25, 0), 0.10 eV further from the gap, is left out.", "Each band within 0.12 eV of an edge is calculated out to 0.4 Å⁻¹ from it, and interpolated smoothly between the calculated directions. The conductivity mass is from the carriers' mean squared speed in those bands, by Boltzmann's weights. Their kT is set to two fifths of the phonons' energy, so that a parabolic band's current would be carried at that energy.", "For the coupling and the range of masses, a band is taken as a parabola in each direction, which understates α and the polaron's mass where it flattens further out. Where it doesn't reach the phonons' energy, the parabola is fitted where it comes nearest to that, and is rough. In the coupling, a split-off band counts by its Boltzmann factor at 300 K, or is left out if it's over 0.04 eV away and flat in some direction. A polaron's mass is the conductivity mass times the factor that Feynman's whole solution gives for the ellipsoid that best fits its band.", "The remaining notes are on the crystal's structure and ground state.", "Another structure of this formula, one from the Materials Project in space group Pnma, lies 9 meV per atom below the crystal."]}, "run_times": {"this_property": ["r²SCAN DFPT Γ-point phonons, permittivity and Born charges with their ground state (30 atoms, 32 k-points, further k-points of its own for the field's response): 98 s on 16 vCPUs (AMD EPYC).", "r²SCAN single point with band energies (30 atoms, 32 k-points, bands at 42 k-points): 22 s on 16 vCPUs (AMD EPYC).", "r²SCAN single point with band energies, 4 runs (30 atoms, 32 k-points): from 29 s (bands at 8 k-points) to 3.3 min (bands at 169 k-points) on 4 vCPUs, summing to 5.1 min.", "Together these used 53 vCPU-minutes."]}}